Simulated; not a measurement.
{"formula": "ZnCN2", "space_group": "I-42d", "property": "point defect", "of": {"defect": "Er on Zn's site"}, "method": {"name": "r²SCAN supercell at one k-point, searched from several starting structures in PBEsol, corrected for its size, and set against HSE06's band edges, with the energies of the states that are stable or nearly so from a larger supercell of 160 atoms, with the 4f electrons of Er held in the core, as many as Er³⁺ has", "program": "VASP 6.6.1, with our DFT code for the band edges and the permittivity, and pydefect 0.10.1 for the correction", "known_error": "This sort of defect wasn't checked systematically, but donors' levels deeper than 0.1 eV were 0.4 eV from measured ones on average, and anion vacancies' 0.6 eV; any level at which the 4f shell of Er gains or loses an electron is missing, and so is any charge that needs one; formation energies were 0.5 eV off for Schottky and Frenkel pairs, nearly all in halides, and a like calculation of neutral oxygen vacancies was 0.8 eV off; those tests had no larger supercell."}, "notes": ["Charges from +1 to −1 were calculated, in a supercell of 64 atoms whose images lie 10.3 Å apart. There, at one mean-value k-point, away from Γ, VASP relaxed eleven defect structures with PBEsol, and then, with r²SCAN, the best at each charge that the defect held. A relaxation stops, often at its first step in the second functional, once it is predicted to gain under 4 meV more in the first or 8 meV in the second, and that gain is counted. One that runs out of steps may have up to 50 meV left. The size correction (after Kumagai and Oba) uses a static permittivity of 5.7 to 8.7 by axis.", "This Er has its usual valence at a charge of +1, so at −1 the last electrons may be trapped on the host's atoms beside it. Only the nearest neighbours are listed, so longer bonds may be left out. HSE06 often makes so wide a gap too narrow, by a few tenths of an eV or, in the widest, by over 2 eV, so levels may lie further from one edge or both than is given, and one just inside the true gap may be missed. The edges' error also passes into the formation energies of charged states, and of those with a shallow or localised carrier.", "The remaining notes are on the crystal's structure and ground state.", "The gap in r²SCAN is typically 20 to 30% too narrow, by our tests."], "caution": "Some of these results are doubtful; see the notes after them.", "values": {"host_band_gap_eV": 4.9, "stable_charges": [1, -1], "transition_levels": [{"charges": "+1/-1", "above_valence_band_eV": 3.54, "below_conduction_band_eV": 1.36}], "formation_energy_with_fermi_level_at_valence_band_top_eV": {"+1": -1.07, "0": 2.67, "-1": 6.01}, "formation_energy_with_fermi_level_in_mid_gap_eV": 1.38, "growth_for_these_energies": {"chemical_potentials_from_elements_at_0_K_eV": {"Er": -4.36, "Zn": 0.0}, "in_equilibrium_with": ["elemental C", "elemental Zn", "solid Er₂(CN₂)₃ (structure by analogy)"]}, "capture_of_a_carrier": {"charge_before": -1, "captures": "hole", "zero_phonon_line_eV": 3.34, "relaxation_energy_eV": 1.09, "mean_phonon_energy_meV": 93, "huang_rhys_factor": null, "classical_barrier_to_nonradiative_capture_eV": 1.16, "emission_peak_if_radiative_eV": 2.25, "emission_width_at_300_K_eV": 0.77}}, "structure": {"cell": {"a": 8.786, "c": 5.411}, "sites": [["Zn", "8d", 0.0464, 0.25, 0.125], ["C", "8d", 0.5685, 0.25, 0.125], ["N", "16e", 0.0723, 0.6912, 0.4202]], "relaxed_in": "r²SCAN", "starting_structure": "a measured one from the Crystallography Open Database"}, "ground_state": {"method": "r²SCAN", "program": "our DFT code", "energy_above_hull_meV_per_atom": 0, "magnetic_order": "none"}, "notes_on_the_results": {"notes": ["Aligned by the mean electrostatic potential, HSE06's valence-band top lies 0.58 eV below r²SCAN's, and its conduction-band bottom 0.44 eV above r²SCAN's, whose gap is 3.89 eV with the supercell's settings. Unless it is said below, a deep level stays put while those edges move, so its depth changes by that edge's shift.", "With r²SCAN, VASP also relaxed the states that are stable or nearly so in a larger supercell, of 160 atoms whose images lie 13.6 Å apart, and corrected them likewise. That changed their energies by +0.03 eV at +1, −0.06 eV at 0 and −0.05 eV at −1. The results include those changes, while the structures, the relaxation that follows a capture and any other state's energy are the first cell's. Counting from the valence-band top, the first cell alone gave (+1/−1) at 3.58 eV.", "The level (+1/−1) takes more than one electron at once (negative U), and there the charge 0 lies 0.20 eV higher.", "At a charge of +1, it has 5 N at 2.17 to 2.64 Å, where Zn had 4 N at 1.98 to 2.03 Å, and lies 0.4 Å off the site. At a charge of −1, it has 5 N at 2.21 to 2.66 Å and 1 C at 2.42 Å, where Zn had 4 N at 1.98 to 2.03 Å, and lies 0.9 Å off the site, and one C atom has moved 0.8 Å towards the defect's site.", "By these energies the crystal can't form from N₂ at 1000 K and 1 bar (−1.03 eV for N), so the growth that needs the least of that gas is taken, whether or not it is the best.", "At a charge of −1 the defect can capture a hole from the valence-band top, which frees 3.34 eV. The atoms then move, by 3.3 amu^½ Å in mass-weighted distance, and give 1.09 eV to phonons, so the emission peaks at 2.25 eV. Of that relaxation, 0.23 eV is the correction for the cell's size, mostly for the ions' polarisation beyond it. The motion and its forces are only those within the cell. By the forces that set off that motion, the phonons' mean energy is 93 meV, and so the Huang–Rhys factor is 12. That makes the band 0.75 eV wide at half its height in the cold, and 0.77 eV at 300 K. The two states' parabolas cross 1.2 eV up, which is the classical barrier to capture without light. Any error in HSE06's gap passes into these energies. This capture is at the level (0/−1), 3.34 eV above the valence-band top and 1.56 eV below the conduction-band bottom. That isn't among the levels above, since the state at a charge of 0 misses being stable by 0.20 eV where it comes nearest. In that state, with one unpaired electron and 65% of the atoms' spin on one C, one N and one Er, it has 5 N at 2.21 to 2.45 Å, where Zn had 4 N at 1.98 to 2.03 Å, and lies 0.7 Å off the site. Stiff modes rule the phonons' mean energy, and far softer ones the atoms' motion, so that Huang–Rhys factor can't be trusted. This isn't the light of a transition within Er's own d or f shells, which wasn't calculated. In our tests in GaN, this method's emission peaks were 0.15 to 0.9 eV too low.", "At a charge of −1 at least one starting structure didn't settle, or rearranged the whole cell, and is left out. The 4f electrons of Er are held in the core, so any band edge, level or trapping that they would bring is left out.", "With the Fermi level less than 1.07 eV above the valence-band top its energy is below zero, so it would form until it had pushed the Fermi level back.", "The remaining notes are on the crystal's structure and ground state.", "Learned potentials relaxed some other structures of this formula and put them higher, and DFT didn't calculate them, so one may still be lower."]}, "run_times": {"this_property": ["Our DFT code, r²SCAN single point (16 atoms, 45 k-points): 4 s on 4 vCPUs (AMD EPYC).", "Our DFT code, HSE06 single point with band energies (16 atoms, 45 k-points, bands at 4 k-points): 52 s on 16 vCPUs (AMD EPYC).", "Our DFT code, r²SCAN single point with band energies (16 atoms, 6×6×6 k-mesh, bands at 4 k-points): 13 s on 4 vCPUs (AMD EPYC).", "Our DFT code, r²SCAN DFPT Γ-point phonons, permittivity and Born charges with their ground state (16 atoms, 45 k-points, further k-points of its own for the field's response): 22 s on 16 vCPUs (AMD EPYC).", "pydefect, finite-size charge corrections, 13 runs: 2 to 3 s each on 4 vCPUs, summing to 31 s.", "Its runs, timed or not, include those on the perfect crystal, and any on an element, but not those behind its hull of competing phases."]}}